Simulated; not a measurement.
{"formula": "PrBS3", "space_group": "Pna2_1", "property": "lattice thermal conductivity", "of": {"temperature_K": 300}, "method": {"name": "the phonons' Boltzmann equation with three-phonon, four-phonon and isotope scattering, and wave-like tunnelling between branches, on forces from r²SCAN", "program": "Our DFT code, phono3py 4.13 and FourPhonon 1.3, with our own scripts for the force constants", "known_error": "In our test of r²SCAN near 300 K on 44 crystals that are bonded in three dimensions, it lay typically 13% above single crystals' measured values and 50% above polycrystals', and one in ten was off by a factor of 2."}, "notes": ["The conductivity is a mean over directions, for the perfect lattice as it is at 0 K, whether or not that survives to this temperature.", "The force constants were fitted to the forces in 70 randomly displaced supercells, with Born charges found by perturbation theory in our DFT code with r²SCAN.", "The strongest bonds set the cubic forces' share, which says little of a loosely held atom.", "The carriers' medians are weighted by the heat that each mode carries, and that of the free path needn't be the product of the other two. These medians follow whichever modes still carry the heat, so more scattering can raise them.", "Branches are counted from the lowest at each wavevector.", "The phonons' mesh has 315 wavevectors, and a listed mode's share of the heat is that of all its equivalent wavevectors together. The modes nearest Γ also stand for the longer waves that the mesh misses, so their shares, and those of the lowest frequencies, depend on the mesh.", "Tunnelling between branches is in the conductivity, and is left out of the shares of the heat and of the medians.", "The 4f levels of Pr, which scatter phonons and hold heat in a real crystal, are left out.", "An element's sites are numbered in the order in which the structure lists them.", "Wavevectors q are in the reciprocal axes of the conventional cell.", "Our tests of these vibrations against measurement had no crystal with a partly filled 4f shell in the core.", "The remaining notes are on the crystal's structure and ground state.", "Pr is calculated as trivalent, with its 4f electrons held in the core, so their moment and levels are left out. Its PAW file is pslibrary's, regenerated with an added f projector that was set by agreement with VASP.", "The gap in r²SCAN is usually too narrow, but the 4f levels that are left out, above all Pr's and Tb's, can really lie inside a wide gap, and make the real one narrower still."], "values": {"conductivity_W_per_m_K": 1.5, "conductivity_by_axis_W_per_m_K": {"a": 1.2, "b": 1.3, "c": 2.1}, "isotopically_pure_conductivity_W_per_m_K": 1.5, "conductivity_in_100_nm_grains_W_per_m_K": 1.1, "conductivity_by_axis_within_one_100_nm_grain_W_per_m_K": {"a": 0.88, "b": 0.98, "c": 1.5}, "frequency_below_which_heat_is_carried_in_100_nm_grains_cm-1": {"50%": 47, "90%": 122}, "percent_of_heat_by_the_lowest_three_branches_in_100_nm_grains": 71, "lattice_thermal_diffusivity_mm2_per_s": 0.94, "isochoric_heat_capacity_MJ_per_m3_K": 1.63, "heat_carriers": {"median_free_path_nm": 31, "median_speed_km_per_s": 2.6, "median_lifetime_ps": 10, "percent_of_heat_capacity_that_carries_half_the_heat": 0.39}, "frequency_below_which_heat_is_carried_cm-1": {"50%": 41, "90%": 99}, "percent_of_heat_by_frequency_cm-1": {"0 to 20": 11, "20 to 40": 35, "40 to 60": 31, "60 to 80": 9, "80 to 100": 5, "100 to 120": 2, "120 to 140": 2, "140 to 160": 1, "over 160": 4}, "percent_of_heat_by_branch": {"1": 22, "2": 28, "3": 29, "4": 2, "5": 3, "6": 1, "7 to 60": 15}, "modes_that_carry_the_most_heat": [{"branch": 3, "at": "q = (0, 0, 1/5)", "equivalent_wavevectors": 2, "frequency_cm-1": 37, "speed_km_per_s": 4.8, "lifetime_ps": 22, "percent_of_heat": 5.0}, {"branch": 3, "at": "q = (1/7, 0, 1/5)", "equivalent_wavevectors": 4, "frequency_cm-1": 48, "speed_km_per_s": 4.5, "lifetime_ps": 14, "percent_of_heat": 4.3}, {"branch": 3, "at": "q = (1/7, 1/9, 1/5)", "equivalent_wavevectors": 8, "frequency_cm-1": 56, "speed_km_per_s": 4.3, "lifetime_ps": 8.0, "percent_of_heat": 3.9}, {"branch": 2, "at": "q = (0, 1/9, 0)", "equivalent_wavevectors": 2, "frequency_cm-1": 20, "speed_km_per_s": 3.2, "lifetime_ps": 46, "percent_of_heat": 3.6}, {"branch": 2, "at": "q = (0, 0, 1/5)", "equivalent_wavevectors": 2, "frequency_cm-1": 23, "speed_km_per_s": 3.0, "lifetime_ps": 36, "percent_of_heat": 3.4}, {"branch": 3, "at": "q = (1/7, 1/9, 0)", "equivalent_wavevectors": 4, "frequency_cm-1": 41, "speed_km_per_s": 4.4, "lifetime_ps": 12, "percent_of_heat": 3.3}, {"branch": 3, "at": "q = (0, 1/9, 1/5)", "equivalent_wavevectors": 4, "frequency_cm-1": 48, "speed_km_per_s": 4.5, "lifetime_ps": 10, "percent_of_heat": 3.3}, {"branch": 3, "at": "q = (1/7, 0, 0)", "equivalent_wavevectors": 2, "frequency_cm-1": 25, "speed_km_per_s": 4.0, "lifetime_ps": 25, "percent_of_heat": 3.1}], "heat_capacity_weighted_anharmonic_linewidth_percent_of_frequency": 2.5, "cubic_forces_at_classical_thermal_displacements_percent_of_harmonic": 16, "four_phonon_percent_of_heat_carrying_phonons_scattering": 8, "tunnelling_percent_of_conductivity": 12}, "structure": {"cell": {"a": 7.676, "b": 6.034, "c": 8.99}, "sites": [["Pr", "4a", 0.1144, 0.0713, 0], ["B", "4a", 0.146, 0.5963, 0.1715], ["S", "4a", -0.0017, 0.4039, 0.5133], ["S", "4a", 0.1725, 0.8348, 0.2937], ["S", "4a", 0.2041, 0.8665, 0.7022]], "relaxed_in": "r²SCAN", "starting_structure": "a measured one from the Crystallography Open Database"}, "ground_state": {"method": "r²SCAN", "program": "our DFT code", "energy_above_hull_meV_per_atom": 0, "magnetic_order_without_4f_moments": "none"}, "notes_on_the_results": {"notes": ["The conductivity would be 8% higher without four-phonon scattering, and unchanged in the relaxation-time approximation.", "Our own correction for the longest sound waves, which phono3py's mesh samples poorly, gives 18% of the conductivity.", "The grains' walls are taken to scatter every phonon. The conductivity in grains includes 0.18 W/(m K) of tunnelling, which was calculated again with the walls' scattering added to the modes' widths. The values by axis within one grain include tunnelling.", "Tunnelling isn't calculated again for the mean values without four-phonon scattering and with one isotope of each element, but is held at 0.18 W/(m K).", "By the fitted force constants, the lowest optical mode at Γ is 73 cm⁻¹, with 92% of its kinetic energy on Pr; and the lowest mode of the waves that double the cell, at q = (1/2, 1/2, 0), is 46 cm⁻¹, with 70% of its kinetic energy on Pr and 28% on S (11% on S3 and 11% on S1). A mode can be low because its atoms are heavy, so these shares needn't show which atom is held most loosely.", "A separate calculation of its harmonic spectrum, by frozen waves, found no imaginary mode at its own wavevectors."]}, "run_times": {"this_property": ["Drawing of randomly displaced supercells: 2 s on 4 vCPUs (AMD EPYC).", "Our DFT code, r²SCAN single point, 74 runs: from 7 s (60 atoms, 6 k-points) to 37 s (100 atoms, 9 k-points) on 16 vCPUs (AMD EPYC), summing to 21 min.", "Our DFT code, r²SCAN DFPT permittivity and Born charges with their ground state (20 atoms, 54 k-points, 96-point k-mesh for the field's response in a reduced basis): 2.6 min on 16 vCPUs (AMD EPYC).", "phono3py and FourPhonon, phonon Boltzmann transport with three-phonon scattering and randomly sampled four-phonon processes, after a fit of force constants to given forces (20 atoms, 315 three-phonon q-points): 7.3 min on 16 vCPUs (AMD EPYC).", "Together these used 8.4 vCPU-hours."]}}